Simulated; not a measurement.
{"formula": "La4AgGa", "space_group": "P4/mcc", "property": "Bader charges", "method": {"name": "r²SCAN, with Bader's analysis of the density", "program": "our DFT code", "known_error": "In our tests on over 100 crystals, our DFT code's and VASP's mean charges of an element differed by 0.01 e in the median, and by about 0.3 e at most, in perchlorates, where our DFT code's match a calculation with all the electrons."}, "notes": ["A Bader charge is not an oxidation state: in a salt it's usually smaller, and in an alloy it also counts how the atoms share the space.", "Our own script averages the atoms' charges, and gives any maximum of the density on a bond between two like atoms of a non-metal or metalloid to those atoms.", "Electrons between the atoms, as in an electride, count as an atom's unless the density has a maximum there."], "structure": {"cell": {"a": 8.035, "c": 5.567}, "sites": [["La", "8m", 0.1637, 0.3477, 0], ["Ag", "2a", 0, 0, 0.25], ["Ga", "2c", 0.5, 0.5, 0.25]], "relaxed_in": "r²SCAN", "starting_structure": "a calculated one from the Alexandria database"}, "values": {"mean_charges_e": {"La": 0.53, "Ag": -0.93, "Ga": -1.17}, "mean_basin_volumes_Å3": {"La": 31.3, "Ag": 27.7, "Ga": 26.7}}, "ground_state": {"method": "r²SCAN", "program": "our DFT code", "energy_above_hull_meV_per_atom": 68, "magnetic_order": "none"}, "notes_on_the_results": {"notes": ["The remaining notes are on the crystal's structure and ground state.", "Started from a learned potential's guess instead, DFT relaxes the crystal into another form, with space group P4/mcc and 32.06 Å³ per atom, which is 18 meV per atom lower, and which the energy above the hull doesn't count."]}, "run_times": {"this_property": ["Our DFT code, r²SCAN single point with Bader charges (12 atoms, 250 k-points): 55 s on 4 vCPUs (Intel Xeon)."]}}